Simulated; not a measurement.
{"formula": "TlGaSe2", "space_group": "C2/c", "property": "relaxed structure and ground state", "method": {"name": "AM05", "program": "VASP 6.6.1", "in_general": "The crystal is relaxed with density functional theory in VASP, a plane-wave PAW code, using AM05, a GGA functional, with spin. DFT starts from a learned potential's guess (PET-MAD or PET-OMat) where that lies near the starting structure, and from the starting structure too where the guess goes far. A few collinear magnetic orders are tried wherever a moment survives, and the relaxation keeps the starting symmetry unless such an order lowers it. All this is at 0 K, for perfectly ordered crystals, without zero-point energy, spin–orbit coupling, a Hubbard U or long-range dispersion forces. VASP gives the energies, forces and stresses, and our own optimiser moves the atoms and the cell, with the stress corrected for the finite cutoff.", "caveats": ["Spin–orbit coupling, which is left out, may narrow this gap. In our tests on 202 insulators with thallium, pooled over methods from PBE and r²SCAN to hybrids and G₀W₀, it took 0.15 eV off the gap in the median, and up to 1.0."]}, "values": {"volume_Å3_per_atom": 28.58, "density_g_per_cm3": 6.28, "formation_energy_eV_per_atom": -0.552, "band_gap_eV": 1.34, "least_direct_gap_eV": 1.34, "magnetic_order": "none"}, "structure": {"cell": {"a": 10.852, "b": 10.83, "c": 15.776, "beta": 99.43}, "sites": [["Tl", "8f", 0.0634, 0.2182, 0.3957], ["Tl", "8f", 0.2433, 0.4139, 0.1182], ["Ga", "8f", 0.1012, 0.1889, 0.6646], ["Ga", "8f", 0.145, 0.4373, 0.8368], ["Se", "4e", 0, 0.428, 0.25], ["Se", "4e", 0, 0.9533, 0.25], ["Se", "8f", 0.0542, 0.3025, 0.9319], ["Se", "8f", 0.2156, 0.0738, 0.5704], ["Se", "8f", 0.2395, 0.1872, 0.2495]], "relaxed_in": "AM05", "starting_structure": "a measured one from the Crystallography Open Database", "before_relaxation": {"space_group": "C2/c", "cell": {"a": 10.779, "b": 10.776, "c": 15.663, "beta": 99.99}, "sites": [["Tl", "8f", 0.0353, 0.1891, 0.386], ["Tl", "8f", 0.2156, 0.4377, 0.1136], ["Ga", "8f", 0.1, 0.191, 0.662], ["Ga", "8f", 0.145, 0.438, 0.839], ["Se", "4e", 0, 0.426, 0.25], ["Se", "4e", 0, 0.946, 0.25], ["Se", "8f", 0.048, 0.312, 0.938], ["Se", "8f", 0.207, 0.062, 0.571], ["Se", "8f", 0.238, 0.19, 0.248]]}}, "measured": ["Measured at an unlisted temperature: a = 10.779 Å, b = 10.776 Å, c = 15.663 Å and β = 99.99° (Johnsen et al., Chemistry of Materials, 2011; COD 4000782). The relaxed volume is 2.1% larger. In the measured cell, the relaxed fractional coordinates put the farthest atom 0.44 Å from its measured place."], "notes_on_the_results": {"notes": ["Relaxed TlGaSe₂: space group C2/c, 32 atoms in the primitive cell, 28.58 Å³ per atom, 6.28 g/cm³", "Neighbours: Tl1 has 7 Se at 3.23 to 3.70 Å. Tl2 has 7 Se at 3.22 to 3.62 Å. Ga1 and Ga2 have 4 Se at 2.40 to 2.43 Å [GaSe₄ tetrahedron, angles 104 to 116°]. Se1 and Se2 have 2 Ga at 2.40 to 2.42 Å (101 to 105° apart) and 4 Tl (2 at 3.22 to 3.23 and 2 at 3.62 to 3.67 Å). Se3 and Se4 have 2 Ga at 2.42 to 2.43 Å (103 to 106° apart) and 3 Tl at 3.27 to 3.53 Å. Se5 has 2 Ga at 2.41 and 2.42 Å (104° apart) and 4 Tl at 3.22 to 3.70 Å. The shortest Tl–Ga distance is 3.73 Å, Ga–Ga 3.75 Å and Tl–Tl 3.92 Å.", "DFT ends in this structure both from the starting structure and from a learned potential's guess.", "Formation energy: −0.552 eV per atom, from hcp Tl (space group P6_3/mmc), α-Ga (space group Cmce) and trigonal Se (space group P3_121).", "Magnetism: no moments survive from a start with parallel spins.", "Band gap (AM05): 1.34 eV, direct, at Γ. Spin–orbit coupling, which is left out, may narrow this gap. In our tests on 202 insulators with thallium, pooled over methods from PBE and r²SCAN to hybrids and G₀W₀, it took 0.15 eV off the gap in the median, and up to 1.0."]}, "run_times": {"this_calculation": ["The learned potential PET-MAD, first guess at the structure, which DFT may not use (32 atoms): 17 s on 4 vCPUs (Intel Xeon).", "VASP, AM05 single point, 2 runs (32 atoms, 9 k-points, spin-polarised, light settings): 2.4 to 2.6 min each on 32 vCPUs.", "The learned potential PET-OMat, finite-difference Hessian to precondition DFT's relaxation, 4 runs (32 atoms): 10 to 16 s each on 4 vCPUs, summing to 55 s.", "VASP, AM05 relaxation, 4 runs (32 atoms): from 8.2 min (9 k-points, 5 steps) to 29 min (9 k-points, 10 steps) on 32 vCPUs, summing to 64 min.", "VASP, AM05 single point with band energies (32 atoms, 16 k-points, bands at 46 k-points): 15 min on 32 vCPUs (AMD EPYC).", "Together these used 45 vCPU-hours."]}}